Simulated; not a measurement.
{"formula": "SrAg2SiS4", "space_group": "I222", "property": "point defect", "of": {"defect": "P on Si's site"}, "method": {"name": "HSE06 supercell at one k-point, with the atoms held where r²SCAN left them after a search in PBEsol, and corrected for its size", "program": "VASP 6.6.1, with our DFT code for the band gap and the permittivities, and pydefect 0.10.1 for the correction"}, "notes": ["Charges from +1 to −1 were calculated, in a supercell of 48 atoms whose images lie 10.2 Å apart. There, at one mean-value k-point, away from Γ, VASP relaxed eleven defect structures with PBEsol, and then, with r²SCAN, the best at each charge that the defect held. A relaxation stops, often at its first step in the second functional, once it is predicted to gain under 4 meV more in the first or 8 meV in the second, and that gain is counted. One that runs out of steps may have up to 50 meV left. The size correction (after Kumagai and Oba) uses a static permittivity of 10.4 to 14.7 by axis.", "Only the nearest neighbours are listed, so longer bonds may be left out.", "The remaining notes are on the crystal's structure and ground state.", "r²SCAN puts Cu's and Ag's filled d levels too high, so such a compound's gap is typically 0.6 to 1.1 eV too narrow, and can close."], "structure": {"cell": {"a": 6.747, "b": 6.841, "c": 7.626}, "sites": [["Ag", "4i", 0, 0, 0.2966], ["Sr", "2b", 0.5, 0, 0], ["Si", "2d", 0, 0.5, 0], ["S", "8k", 0.1827, 0.3164, 0.8422]], "relaxed_in": "r²SCAN", "starting_structure": "a calculated one, made by putting other elements into a structure from the Materials Project or the Crystallography Open Database and relaxing it with the learned potential PET-OMat"}, "values": {"host_band_gap_eV": 1.71, "stable_charges": [1, -1], "transition_levels": [{"charges": "+1/-1", "above_valence_band_eV": 1.0, "below_conduction_band_eV": 0.71}]}, "ground_state": {"method": "r²SCAN", "program": "our DFT code", "energy_above_hull_meV_per_atom": 0, "magnetic_order": "none"}, "notes_on_the_results": {"notes": ["VASP then ran HSE06 on four of the defect's structures and on the perfect cell, with the atoms held. Those are the states that were stable in r²SCAN or might become so, and the hybrid hasn't tested any other charge. The valence-band top is the perfect cell's highest level, moved by r²SCAN's step from its k-point to the true top, and the gap of 1.7 eV is HSE06's by our DFT code.", "As the Fermi level rises through the gap, the defect's charge goes from +1 to −1. (+1/−1) lies 1.00 eV above the valence-band top and 0.71 eV below the conduction-band bottom. It takes more than one electron at once (negative U), and there the charge 0 lies 0.43 eV higher.", "Counting from the valence-band top, the study from r²SCAN's energies, in the same gap, has (+1/−1) at 0.94 eV.", "At a charge of +1, it has 4 S at 2.06 Å, where Si had 4 S at 2.13 Å. At a charge of −1, it has 3 S at 2.12 to 2.15 Å, where Si had 4 S at 2.13 Å (of which 1 S is now 2.91 Å away), and lies 0.5 Å off the site, and one Ag atom has moved 0.8 Å towards the defect's site."], "on_the_method": {"known_error": "Twenty donors' levels were 0.13 eV from measured ones on average, but the eight deeper than 0.1 eV were 0.3 off and the worst 1.2."}}, "run_times": {"this_property": ["Our DFT code, r²SCAN single point (8 atoms, 4×4×4 k-mesh): 5 s on 4 vCPUs (AMD EPYC).", "Our DFT code, HSE06 single point (8 atoms, 96 k-points): 4.3 min on 16 vCPUs (AMD EPYC).", "Our DFT code, r²SCAN single point with band energies (8 atoms, 108 k-points, bands at 4 k-points): 11 s on 4 vCPUs (AMD EPYC).", "Our DFT code, r²SCAN DFPT Γ-point phonons, permittivity and Born charges with their ground state (8 atoms, 96 k-points, further k-points of its own for the field's response): 96 s on 4 vCPUs (Intel Xeon Platinum 8488C).", "pydefect, finite-size charge corrections, 16 runs: 2 to 3 s each on 4 vCPUs (AMD EPYC), summing to 41 s.", "Its runs, timed or not, include those on the perfect crystal, and the semilocal search for the defect's structures."]}}